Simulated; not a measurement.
{"formula": "Cs4Ge(P2Se6)2", "space_group": "Pca2_1", "property": "relaxed structure and ground state", "method": {"name": "BEEF-vdW", "program": "VASP 6.6.1", "in_general": "The crystal is relaxed with density functional theory in VASP, a plane-wave PAW code, using BEEF-vdW, a nonlocal van der Waals functional that was trained on molecules, solids and surfaces, with spin. DFT starts from a learned potential's guess (PET-MAD or PET-OMat) where that lies near the starting structure, and from the starting structure too where the guess goes far. A few collinear magnetic orders are tried wherever a moment survives, and the relaxation keeps the starting symmetry unless such an order lowers it. All this is at 0 K, for perfectly ordered crystals, without zero-point energy, spin–orbit coupling or a Hubbard U. VASP gives the energies, forces and stresses, and our own optimiser moves the atoms and the cell, with the stress corrected for the finite cutoff."}, "values": {"volume_Å3_per_atom": 36.45, "density_g_per_cm3": 3.64, "formation_energy_eV_per_atom": -0.601, "band_gap_eV": 1.31, "least_direct_gap_eV": 1.31, "magnetic_order": "none"}, "structure": {"cell": {"a": 15.118, "b": 7.931, "c": 25.534}, "sites": [["Cs", "4a", 0.0379, 0.2239, 0], ["Cs", "4a", 0.1256, 0.2818, 0.3937], ["Cs", "4a", 0.172, 0.695, 0.1223], ["Cs", "4a", 0.1768, 0.7117, 0.768], ["Ge", "4a", 0.0768, 0.1717, 0.692], ["P", "4a", 0.0452, 0.7305, 0.3019], ["P", "4a", 0.0951, 0.2208, 0.8356], ["P", "4a", 0.1049, 0.3406, 0.5591], ["P", "4a", 0.203, 0.1258, 0.5781], ["Se", "4a", 0.0109, 0.7493, 0.0178], ["Se", "4a", 0.0516, 0.9389, 0.2371], ["Se", "4a", 0.0563, 0.4875, 0.2632], ["Se", "4a", 0.0657, 0.435, 0.6435], ["Se", "4a", 0.1081, 0.9534, 0.6289], ["Se", "4a", 0.099, 0.9802, 0.8746], ["Se", "4a", 0.1311, 0.4406, 0.8812], ["Se", "4a", 0.1384, 0.791, 0.3626], ["Se", "4a", 0.19, 0.2118, 0.1278], ["Se", "4a", 0.1779, 0.5418, 0.5221], ["Se", "4a", 0.1861, 0.2203, 0.7598], ["Se", "4a", 0.2328, 0.9964, 0.5065]], "relaxed_in": "BEEF-vdW", "starting_structure": "a measured one from the Crystallography Open Database", "before_relaxation": {"space_group": "Pca2_1", "cell": {"a": 14.327, "b": 7.62, "c": 24.63}, "sites": [["Cs", "4a", 0.0363, 0.2344, 0], ["Cs", "4a", 0.1244, 0.2697, 0.3919], ["Cs", "4a", 0.1746, 0.6824, 0.1248], ["Cs", "4a", 0.1786, 0.7171, 0.7658], ["Ge", "4a", 0.0769, 0.171, 0.6918], ["P", "4a", 0.0463, 0.7279, 0.3031], ["P", "4a", 0.0986, 0.227, 0.8364], ["P", "4a", 0.107, 0.3333, 0.557], ["P", "4a", 0.2048, 0.1121, 0.5775], ["Se", "4a", 0.016, 0.7567, 0.0166], ["Se", "4a", 0.0549, 0.942, 0.2383], ["Se", "4a", 0.0585, 0.4813, 0.2611], ["Se", "4a", 0.0685, 0.4373, 0.6419], ["Se", "4a", 0.1035, 0.9426, 0.6289], ["Se", "4a", 0.1048, 0.9812, 0.8769], ["Se", "4a", 0.1333, 0.4567, 0.8819], ["Se", "4a", 0.1405, 0.7816, 0.3674], ["Se", "4a", 0.1859, 0.1972, 0.1306], ["Se", "4a", 0.1874, 0.5293, 0.5173], ["Se", "4a", 0.1914, 0.2223, 0.7592], ["Se", "4a", 0.2369, 0.982, 0.5041]]}}, "measured": ["The calculation began from the structure of COD 4119043 (Morris et al., Journal of the American Chemical Society, 2012, doi:10.1021/ja309386e)."], "notes_on_the_results": {"notes": ["Relaxed Cs₄Ge(P₂Se₆)₂: space group Pca2_1, 84 atoms in the primitive cell, 36.45 Å³ per atom, 3.64 g/cm³", "Neighbours: Cs1 and Cs2 have 10 Se at 3.76 to 4.48 Å [more Se from 4.82 Å]. Cs3 has 10 Se at 3.63 to 4.50 Å, 1 Ge at 4.29 Å and 1 Cs at 4.37 Å [1 more Se at 5.07 Å]. Cs4 has 11 Se at 3.65 to 4.55 Å, 1 Cs at 4.37 Å and 1 Ge at 4.40 Å. Ge has 4 Se (1 at 2.41, 2 at 2.42 and 1 at 2.43 Å) [GeSe₄ tetrahedron, angles 102 to 120°]. P1, P2, P3 and P4 have 3 Se at 2.15 to 2.38 Å and 1 P at 2.31 to 2.32 Å. Se1, Se8 and Se12 have 1 P at 2.15 to 2.17 Å and 4 Cs at 3.64 to 4.45 Å. Se2 has 1 P at 2.34 Å, 1 Ge at 2.42 Å (P–Se–Ge 93°) and 3 Cs (1 at 3.95, 1 at 4.50 and 1 at 4.55 Å). Se3 has 1 P at 2.17 Å and 4 Cs (2 at 3.86, 1 at 4.32 and 1 at 4.41 Å). Se4, Se5 and Se11 have 1 P at 2.36 to 2.38 Å, 1 Ge at 2.41 to 2.43 Å (P–Se–Ge 94 to 101°) and 3 Cs at 3.78 to 4.50 Å. Se6, Se9 and Se10 have 1 P at 2.15 to 2.16 Å and 3 Cs at 3.63 to 4.11 Å. Se7 has 1 P at 2.17 Å and 4 Cs (3 at 3.67 to 3.90 and 1 at 4.47 Å). The shortest Cs–P distance is 4.07 Å.", "Formation energy: −0.601 eV per atom, from bcc Cs (space group Im-3m), Ge (space group Fd-3m), black P (space group Cmce; measured enthalpies usually start from red P or else from white P, which lies higher) and trigonal Se (space group P3_121).", "Magnetism: no moments survive from a start with parallel spins.", "Band gap (BEEF-vdW): 1.31 eV, direct, at Γ."]}, "run_times": {"this_calculation": ["The learned potential PET-MAD, first guess at the structure, which DFT may not use (84 atoms): 18 s on 4 vCPUs (Intel Xeon).", "VASP, BEEF-vdW single point (84 atoms, 4 k-points, spin-polarised, light settings): 30 min on 32 vCPUs (AMD EPYC).", "The learned potential PET-OMat, finite-difference Hessian to precondition DFT's relaxation, 2 runs (84 atoms): 21 to 26 s each on 4 vCPUs.", "VASP, BEEF-vdW relaxation, 2 runs (84 atoms): 86 min (8 k-points, 3 steps) and 2.6 h (4 k-points, 7 steps) on 32 vCPUs (AMD EPYC).", "VASP, BEEF-vdW single point with band energies (84 atoms, 6 k-points, bands at 45 k-points): 3.3 h on 32 vCPUs (AMD EPYC).", "Together these used 252 vCPU-hours."]}}